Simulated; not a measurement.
{"formula": "Rb2VSeS2", "space_group": "C2/m", "property": "electric field gradients and quadrupole couplings", "method": {"name": "r²SCAN+rVV10", "program": "dft", "known_error": "In our tests on 74 crystals, 83 quadrupole couplings of various elements lay typically 10% from the measured ones, and within 25% four times in five, though small ones can be far off."}, "notes": ["The gradients are for atoms at rest. Vzz is the tensor's principal value of largest size. A coupling is the size of eQVzz/h, for the isotope's tabulated quadrupole moment Q (Stone, IAEA, INDC(NDS)-0833, 2021). A site's number counts its element's sites in the structure's order."], "caution": "Some of these results are doubtful; see the notes after them.", "structure": {"cell": {"a": 13.315, "b": 6.981, "c": 9.676, "beta": 125.57}, "sites": [["Rb", "4i", 0.0788, 0, 0.3572], ["Rb", "4i", 0.2846, 0, 0.1728], ["V", "4i", 0.3944, 0, 0.8372], ["Se", "4i", 0.3957, 0, 0.6029], ["S", "4g", 0, 0.2482, 0], ["S", "4i", 0.2115, 0, 0.7766]], "relaxed_in": "r²SCAN+rVV10", "starting_structure": "a calculated one from the Open Quantum Materials Database"}, "values": {"sites": {"Rb1": {"Vzz_1e21_V_per_m2": 2.94, "asymmetry": 0.29, "isotope": "87Rb", "quadrupole_coupling_size_MHz": 9.5, "highest_NQR_line_MHz": 4.81}, "Rb2": {"Vzz_1e21_V_per_m2": 1.49, "asymmetry": 0.93, "isotope": "87Rb", "quadrupole_coupling_size_MHz": 4.8, "highest_NQR_line_MHz": 2.73}, "V": {"Vzz_1e21_V_per_m2": 6.06, "asymmetry": 0.54, "Vzz_axis": "at 36° to its shortest bond (to S)", "isotope": "51V", "quadrupole_coupling_size_MHz": 7.62, "highest_NQR_line_MHz": 1.58}, "Se": {"Vzz_1e21_V_per_m2": -3.57, "asymmetry": 0.54}, "S1": {"Vzz_1e21_V_per_m2": -1.81, "asymmetry": 0.69, "isotope": "33S", "quadrupole_coupling_size_MHz": 3.03, "highest_NQR_line_MHz": 1.63}, "S2": {"Vzz_1e21_V_per_m2": 1.64, "asymmetry": 0.5, "isotope": "33S", "quadrupole_coupling_size_MHz": 2.75, "highest_NQR_line_MHz": 1.43}}}, "ground_state": {"method": "r²SCAN+rVV10", "program": "dft", "energy_above_hull_meV_per_atom": 3, "magnetic_order": "none"}, "notes_on_the_results": {"notes": ["By Löwdin's projections, V's d orbitals hold 3.79 electrons, and dxy + dx²−y² − (dxz + dyz)/2 − dz² is +0.46, with z along the axis of Vzz. These counts move charge from anions to cations, so they compare only between sites with like neighbours, and to about 0.03 electron. A positive imbalance makes Vzz more positive, but uneven p orbitals, which aren't counted, often outweigh it.", "Where the asymmetry is near 1, Vzz's sign and axis say little.", "The remaining notes are on the crystal's structure and ground state.", "At its size, the gap in r²SCAN+rVV10 is typically 20 to 40% too narrow, by our tests, and can be under half the real one."]}, "run_times": {"this_property": ["r²SCAN+rVV10 single point with electric field gradients (12 atoms, 120 k-points): 16 s on 16 vCPUs (Intel Xeon).", "r²SCAN+rVV10 single point (12 atoms, 120 k-points): 22 s on 16 vCPUs (Intel Xeon).", "Together these used 10 vCPU-minutes."]}}